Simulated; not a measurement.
{"formula": "Ta4Fe3Ru", "space_group": "P4/mmm", "property": "relaxed structure and formation energy", "method": {"name": "r²SCAN", "program": "our DFT code", "known_error": "On magnetic metals in our tests, it missed measured formation enthalpies by 0.08 eV per atom and volumes by 2% on average. Its competing phases and elements may have used any of our builds. Put on one zero, their energies agreed within 0.13 meV per atom in nine of ten, but about one magnetic run in fifty ended in another state."}, "notes": ["A learned potential took the relaxation's first steps, and DFT finished it. No distortion of lower symmetry was looked for, except any that an order of spins or orbitals brings, so the crystal may be unstable against one.", "The values with spin–orbit coupling rest on a further run, with no atom moved and the spins started along c. All the others leave it out. In our tests on six compounds, our DFT code and VASP differed by 0.01 eV per atom on average in the coupling's effect on the formation energy.", "The hull is built from a list of measured and predicted phases of these elements, in the same method. Most of those were relaxed by a learned potential and then loosely by DFT, which in a few left the potential's cell as it was.", "In our tests the cohesive energies of 22 transition metals missed by 0.4 eV per atom on average, and a compound carries its elements' errors in proportion.", "The states at the Fermi level are averaged over about 0.1 eV.", "A label such as Fe1 counts that element's sites, in the structure's order.", "The formation energy is relative to bcc Ta, ferromagnetic bcc Fe and hcp Ru.", "Our list of phases has no other structure of this formula, so none was compared.", "r²SCAN puts the magnetic metals Cr, Fe and Co too low in energy beside many of their compounds, so one that has been made can seem unstable, most of all where that element is among its competing phases. In our tests, the formation energies of CoSb, Co₂P, Zr₂Co, HfCo₂, FeGe, FeSi and Cr₃Si lay about 0.1 to 0.2 eV per atom above measured ones, but those of Pt's alloys with Cr or Fe (CrPt₃, FePt, FePt₃ and Fe₃Pt) lay about as far below.", "r²SCAN can give a metal moments that are too large, or that the real one lacks, and can choose the wrong order."], "structure": {"cell": {"a": 4.372, "c": 6.187}, "sites": [["Ta", "4i", 0, 0.5, 0.2452], ["Fe", "1a", 0, 0, 0], ["Fe", "1b", 0, 0, 0.5], ["Fe", "1c", 0.5, 0.5, 0], ["Ru", "1d", 0.5, 0.5, 0.5]], "relaxed_in": "r²SCAN", "before_relaxation": {"source": "a calculated one from the Alexandria database", "space_group": "P4/mmm", "cell": {"a": 4.378, "c": 6.221}, "sites": [["Ta", "4i", 0, 0.5, 0.2446], ["Fe", "1a", 0, 0, 0], ["Fe", "1b", 0, 0, 0.5], ["Fe", "1c", 0.5, 0.5, 0], ["Ru", "1d", 0.5, 0.5, 0.5]]}}, "values": {"formation_energy_eV_per_atom": -0.148, "energy_above_hull_meV_per_atom": 43, "cohesive_energy_eV_per_atom": 6.66, "band_gap_eV": 0.0, "states_at_fermi_level_per_eV_per_atom": 0.58, "unenhanced_sommerfeld_coefficient_mJ_per_K2_per_mol_of_atoms": 1.38, "density_g_per_cm3": 13.93, "volume_Å3_per_atom": 14.79, "magnetic_order": "ferromagnetic", "kind_of_order_is_decided_in_this_method": true, "net_moment_μB_per_formula_unit": 3.79, "formation_energy_with_spin_orbit_eV_per_atom": -0.161, "band_gap_with_spin_orbit_eV": 0.0, "states_at_fermi_level_with_spin_orbit_per_eV_per_atom": 0.54, "dimensions_of_bonding": 3, "is_polar": false, "nearest_neighbours_Å": {"Ta–Fe": 2.66, "Ta–Ru": 2.7}, "neighbours": {"Ta": "6 Fe (4 at 2.66 and 2 at 2.70 Å), 2 Ru at 2.70 Å and 6 Ta (1 at 3.03, 4 at 3.09 and 1 at 3.15 Å)", "Fe1": "8 Ta at 2.66 Å and 6 Fe at 3.09 Å", "Fe2": "8 Ta at 2.70 Å, 4 Ru at 3.09 Å and 2 Fe at 3.09 Å", "Fe3": "8 Ta at 2.66 Å, 4 Fe at 3.09 Å and 2 Ru at 3.09 Å", "Ru": "8 Ta at 2.70 Å and 6 Fe at 3.09 Å"}, "lowest_mixture_of_other_formulas": [{"formula": "TaFe2", "space_group": "P6_3/mmc", "share_of_atoms": 0.562, "formation_energy_eV_per_atom": -0.083, "structure_is_from": "the Materials Project"}, {"formula": "Ta3Ru", "space_group": "P4/mmm", "share_of_atoms": 0.375, "formation_energy_eV_per_atom": -0.313, "structure_is_from": "Alexandria"}, {"formula": "TaRu", "space_group": "P2/m", "share_of_atoms": 0.062, "formation_energy_eV_per_atom": -0.429, "structure_is_from": "our own calculations"}], "energy_above_that_mixture_meV_per_atom": 43}, "run_times": {"relaxation_and_ground_state": ["The learned potential PET-OMat, first guess at the structure, which DFT may not use (8 atoms): 6 s on 4 vCPUs (AMD EPYC).", "Our DFT code, r²SCAN single point, 13 runs: from 6 s (8 atoms, 256 k-points, spin-polarised, light settings) to 29 s (8 atoms, 720 k-points, spin-polarised) on 4 vCPUs, summing to 2.5 min.", "Our DFT code, r²SCAN single point, 8 runs (16 atoms, spin-polarised): from 11 s (128 k-points, light settings) to 29 s (384 k-points) on 16 vCPUs (Intel Xeon), summing to 2.6 min.", "Our DFT code, r²SCAN relaxation, 6 runs (spin-polarised): from 7 s (8 atoms, 360 k-points, 5 steps) to 60 s (16 atoms, 384 k-points, 5 steps) on 16 vCPUs, summing to 2.2 min.", "Our DFT code, r²SCAN single point (8 atoms, 256 k-points, spin-polarised, light settings): 40 s on 4 vCPUs (Intel Xeon).", "Our DFT code, r²SCAN single point with band energies (8 atoms, 720 k-points, bands at 186 k-points, spin-polarised): 20 s on 16 vCPUs (Intel Xeon).", "Our DFT code, r²SCAN single point with density of states (8 atoms, 245 k-points, 1,960-point k-mesh for the density of states, spin-polarised): 11 s on 16 vCPUs (Intel Xeon).", "Our DFT code, r²SCAN+SOC single point with density of states (8 atoms, 245 k-points, 1,960-point k-mesh for the density of states): 72 s on 16 vCPUs (Intel Xeon).", "Together these used 2.0 vCPU-hours."]}}